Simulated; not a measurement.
{"title": "Diffusion of Os through Rh, by vacancies", "series": ["Guests in Rh, on the host's site", "Os in elemental metals, on the host's site"], "method": "Plane-wave PAW DFT in our DFT code, in a neutral periodic cell of the ideal crystal, of fixed size, at 0 K, with no zero-point energy or spin–orbit coupling. The learned potential PET-OMat-S 1.0 proposed starting structures, and gives none of the values. r²SCAN relaxed them with quicker settings: a 2×2×2 k-mesh, a smearing of 0.2 eV, coarser grids, larger cores for a host's late metals, and plane waves that fade out around 390 eV. r²SCAN's energies are single points at those structures, on a 6×6×6 mesh (interpolated from a coarser one) with that cutoff at 570 eV and a search for lower electronic and magnetic states, and are extrapolated from a smearing of 0.1 eV to none. PBEsol, RPBE and optB86b-vdW gave single points on the coarse mesh, with spin only where r²SCAN has moments and with those structures stretched to each one's own lattice, and take r²SCAN's correction for the mesh.", "search": "The potential found 3 forms and tried 24 paths between them. r²SCAN then made 4 relaxations, screened the saddles that could matter by single points, and made 2 climbing-image elastic bands, from bent starts. No saddle's vibrations were calculated. The search allows one vacancy, within 4.9 Å of the guest, and at most one host atom on a wrong site, so it leaves out clusters of vacancies. This is diffusion through the perfect lattice, while in a real film grain boundaries are often much faster.", "definitions": "The migration barrier is the highest saddle of the lowest path found on which the guest can travel without end, over the defect's lowest form. The pair has to travel as a whole, so the vacancy must also get round the guest, or leave it and come back. A binding energy is positive where the two attract. The activation energies are the highest saddle over the lone guest on its site, with and without the cost of making the vacancy, and hold at low temperature while few guests are paired. But where a vacancy costs less than the binding energy, most guests on these sites are paired in equilibrium, so the one with equilibrium vacancies counts from the pair, and equals the migration barrier. Clusters aren't allowed for. A guest that prefers another sort of site has to pay that difference too. A removed host atom joins the host. A relaxation volume is by how much the defect would swell a free crystal, and directions are on the conventional cell's three axes.", "known_errors": "Against measurements, the main method's activation energies were 7% off on average (0.23 eV, and at worst 32% too low, for Pt in Pt) for self-diffusion in 9 metals, and 6% off on average (0.22 eV, and at worst 17% too high, for Al in Zr) for 14 solutes in Ni, W, Ti and Zr. Differences between guests in one host were off by 0.28 eV, which is 74% of their mean size, and 10 of the 11 over 0.3 eV had the right sign. That misses our mark for the differences. The barrier wasn't checked apart from the other terms. In tests, a final mesh 1.6 times as dense moved 9 barriers by 0.01 eV on average (0.4% of their size, and 0.03 eV at most), and 21 vacancies' formation energies by 0.03 eV on average (1.4% of their size, and 0.13 eV at most). Cells of twice the size moved 14 barriers by 0.09 eV on average (3.0% of their size, and 0.39 eV at most), and 12 vacancies' formation energies by 0.07 eV on average (2.3% of their size, and 0.29 eV at most). VASP in our DFT code's place moved 7 barriers by 0.01 eV on average (0.3% of their size, and 0.02 eV at most), and 4 vacancies' formation energies by 0.01 eV on average (0.3% of their size, and 0.02 eV at most). The search can miss a lower path or form. Of 53 routes that a test searched again, twice as hard and with other potentials, 4 ended with a saddle or a resting form over 0.1 eV lower, and 2 with one that much higher, by up to 23% of the barrier. Binding energies are less sure in proportion. The denser mesh moved 7 of them by 0.03 eV on average (9% of their size, and 0.06 eV at most), and the larger cells moved 10 by 0.04 eV (10%, and 0.14 eV at most).", "host": {"name": "Rh", "structure": "face-centred cubic", "space_group": "Fm-3m (225)", "r²SCAN lattice constants, Å": [3.801, 3.801, 3.801], "r²SCAN bulk modulus, GPa": 280, "supercell": "108 sites, at least 11.4 Å from their images"}, "values": {"migration barrier, eV": {"r²SCAN": 2.58, "PBEsol": 2.78, "RPBE": 2.42, "optB86b-vdW": 2.57}, "vacancy's formation energy, eV": {"r²SCAN": 1.84, "PBEsol": 2.17, "RPBE": 1.75, "optB86b-vdW": 2.04}, "activation energy with equilibrium vacancies, eV": {"r²SCAN": 4.41, "PBEsol": 4.92, "RPBE": 4.15, "optB86b-vdW": 4.59}, "binding energy of the lowest pair, eV": {"r²SCAN": 0.02, "PBEsol": 0.03, "RPBE": 0.03, "optB86b-vdW": 0.02}, "activation energy at a fixed concentration of vacancies, eV": {"r²SCAN": 2.56, "PBEsol": 2.75, "RPBE": 2.39, "optB86b-vdW": 2.55}, "r²SCAN binding energy of a pair 4.66 Å apart, eV": -0.05, "the path's highest hop that moves the guest": {"in which": "the guest moves 2.69 Å", "its top over the lowest pair, eV": {"r²SCAN": 2.58, "PBEsol": 2.78, "RPBE": 2.42, "optB86b-vdW": 2.57}}, "directions": "That barrier is for travel in all three dimensions.", "agreement": "r²SCAN, PBEsol, RPBE and optB86b-vdW put the migration barrier from 2.42 to 2.78 eV, a spread of 14% of r²SCAN's value."}, "rates": {"about": "Each is log₁₀ of a rate in s⁻¹, as ν exp(−E/kT) with that functional's energy. ν is 2.9 THz, the frequency in a sine-shaped well of the limiting hop's r²SCAN height, length and mass. That leaves out the entropy and the number of equivalent hops, which can add two or more decades, and an error of 0.1 eV is 0.75 decades at 400 °C.", "one pair's passages over the highest saddle": {"100 °C": {"r²SCAN": -22.4, "PBEsol": -25.0, "RPBE": -20.3, "optB86b-vdW": -22.3}, "400 °C": {"r²SCAN": -6.9, "PBEsol": -8.3, "RPBE": -5.7, "optB86b-vdW": -6.8}, "800 °C": {"r²SCAN": 0.3, "PBEsol": -0.6, "RPBE": 1.1, "optB86b-vdW": 0.4}}, "one guest atom's, with equilibrium vacancies": {"100 °C": {"r²SCAN": -47.1, "PBEsol": -53.9, "RPBE": -43.6, "optB86b-vdW": -49.5}, "400 °C": {"r²SCAN": -20.5, "PBEsol": -24.3, "RPBE": -18.6, "optB86b-vdW": -21.9}, "800 °C": {"r²SCAN": -8.2, "PBEsol": -10.6, "RPBE": -7.0, "optB86b-vdW": -9.1}}}, "the lowest form, in r²SCAN": {"form": "The guest is on a site of Rh, 0.03 Å from its centre. Empty site: Rh (3.8 Å from the guest).", "guest's nearest atoms' distances, Å": {"Rh": [2.65, 2.65, 2.65, 2.65, 2.66, 2.67, 2.67, 2.67, 2.69, 2.69, 2.69, 2.69]}, "guest's Bader charge, e": 0.17, "guest's Bader volume, Å³": 14.5, "guest's moment, μB": 0.0, "relaxation volume, Å³": -4.7, "atoms around the guest (x y z from it, Å)": "Rh 1.86 -1.89 0.00; Rh 0.00 -1.89 -1.86; Rh 0.00 -1.89 1.86; Rh -1.86 -1.89 0.00; Rh 1.88 0.02 -1.88; Rh -1.89 0.02 -1.88; Rh 1.88 0.02 1.89; Rh -1.88 0.02 1.89; Rh 0.00 1.91 -1.89; Rh 1.89 1.91 0.00; Rh -1.89 1.91 0.00; Rh 0.00 1.91 1.89"}, "the highest saddle, in r²SCAN": {"on a hop in which": "the guest moves 2.69 Å", "guest's nearest atoms' distances, Å": {"Rh": [2.44, 2.44, 2.45, 2.46, 2.86, 2.86, 2.9, 2.9]}, "guest's Bader charge, e": 0.27, "guest's Bader volume, Å³": 17.6, "guest's moment, μB": 1.11, "relaxation volume, Å³": -1.2, "guest's moment in the other methods, μB": {"PBEsol": 0.0, "RPBE": 0.41, "optB86b-vdW": 0.0}, "atoms around the guest (x y z from it, Å)": "Rh -0.95 0.95 2.03; Rh -0.95 0.95 -2.04; Rh 0.98 -0.99 2.02; Rh 0.98 -0.99 -2.02; Rh -0.86 2.73 0.00; Rh -2.73 0.85 0.00; Rh 2.76 -0.89 0.00; Rh 0.89 -2.76 0.00"}, "path": {"about": "Energies here are r²SCAN's with the quicker settings, over form A, which is the lowest with the final ones. These hops can be repeated without end, and each round advances the guest by 1.9 Å along [1 0 0] on average.", "forms": {"A": {"energy, eV": 0.0, "form": "The guest is on a site of Rh, 0.03 Å from its centre. Empty site: Rh (3.8 Å from the guest)."}, "B": {"energy, eV": 0.08, "form": "The guest is on a site of Rh, 0.0 Å from its centre. Empty site: Rh (2.7 Å from the guest)."}}, "hops": [{"from": "A", "to": "B", "in which": "an atom of Rh moves 2.62 Å", "top, eV": 1.87}, {"from": "B", "to": "B", "in which": "the guest moves 2.69 Å", "top, eV": 2.48}, {"from": "B", "to": "A", "in which": "an atom of Rh moves 2.62 Å", "top, eV": 1.87}]}, "run_times": ["r²SCAN relaxation of the perfect supercell, in our DFT code (108 atoms): 53 s on 16 vCPUs (AMD EPYC).", "r²SCAN single points at the full cutoff, on the fine mesh with a search for lower electronic states, and on the coarse mesh, in our DFT code, 2 runs (107 to 108 atoms): 4,341 to 4,604 s each on 16 vCPUs (Intel Xeon).", "single points in PBEsol, RPBE, optB86b-vdW, in our DFT code, 2 runs (107 to 108 atoms): 483 to 980 s each on 8 vCPUs (Intel Xeon).", "relaxations of a reference crystal or molecule in each functional, in our DFT code, 4 runs (1 to 2 atoms): 12 to 71 s each on 8 vCPUs (AMD EPYC, Intel Xeon).", "a search for forms and paths with the learned potential PET-OMat-S 1.0, which only proposes structures (107 atoms): 313 s on 8 vCPUs (AMD EPYC).", "a stretch of the search for the lowest path, which is many r²SCAN relaxations and elastic bands, in our DFT code (107 atoms): 103 s on one H100.", "r²SCAN single points at the full cutoff, on the fine mesh with a search for lower electronic states, and on the coarse mesh, in our DFT code, 4 runs (107 to 108 atoms): 34 to 61 s each on one H100.", "single points in PBEsol, RPBE, optB86b-vdW, in our DFT code, 2 runs (107 to 108 atoms): 17 to 74 s each on one H100.", "a search for single sites' forms with the learned potential PET-OMat-S 1.0, which only proposes structures, 2 runs (107 to 108 atoms): 32 to 76 s each on 4 vCPUs (Intel Xeon).", "r²SCAN relaxations of one site, in our DFT code, 2 runs (107 to 108 atoms): 56 to 231 s each on 8 vCPUs (AMD EPYC, AMD EPYC 9755)."]}